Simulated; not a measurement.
{"formula": "KGdF4", "space_group": "Pnma", "property": "Mössbauer parameters", "of": {"nucleus": "155Gd"}, "method": {"name": "r²SCAN", "program": "dft", "known_error": "In our tests its isomer shifts missed 17 measured ones by 0.02 mm/s on average, of a range of 0.7."}, "notes": ["The parameters are for atoms at rest. Velocities are for the γ ray of 86.5 keV. The coupling is eQVzz, for the ground level's tabulated quadrupole moment Q of +1270 mb (Stone, IAEA, INDC(NDS)-0833, 2021).", "The isomer shift is against a source in SmPd₃, from the density at the nucleus by a straight line that is fitted to the measured shifts of 17 sites. Thirteen of those sites are in closely related silicides, and none is in an oxide. In our tests on three metals, Vzz was 0.4 to 1.6 times the measured one.", "Spin–orbit coupling is left out, which can move the gradients at and beside Gd. In our tests it moved some heavy elements' by next to nothing, and Bi's in Bi₂Se₃ by over half.", "The gradients are those of the magnetic state, whose order, uneven filling of the orbitals or slight distortion can give a site a gradient or an asymmetry that the structure's symmetry forbids.", "The remaining notes are on the crystal's structure and ground state.", "The gap of a halide in r²SCAN is typically 25 to 35% too narrow, by our tests.", "r²SCAN can choose the wrong magnetic order, or give one to a crystal that really has none."], "caution": "The crystal's structure or ground state is in some doubt; see the notes after the results.", "values": {"sites": {"Gd": {"isomer_shift_mm_per_s": 0.62, "quadrupole_coupling_mm_per_s": -1.87, "Vzz_1e21_V_per_m2": -4.26, "asymmetry": 0.79, "Vzz_axis": "along b"}}}, "structure": {"cell": {"a": 6.139, "b": 3.647, "c": 15.397}, "sites": [["K", "4c", 0.2234, 0.25, 0.2019], ["Gd", "4c", 0.2512, 0.25, 0.9402], ["F", "4c", 0.0042, 0.25, 0.0578], ["F", "4c", 0.092, 0.25, 0.8091], ["F", "4c", 0.1057, 0.25, 0.3673], ["F", "4c", 0.1353, 0.25, 0.5371]], "relaxed_in": "r²SCAN", "starting_structure": "a calculated one from the Materials Project"}, "ground_state": {"method": "r²SCAN", "program": "dft", "energy_above_hull_meV_per_atom": 0, "magnetic_order": "ferromagnetic", "kind_of_order_is_decided_in_this_method": false}, "notes_on_the_results": {"notes": ["No hyperfine field is given, since in our tests at Eu and Gd its contact part was 3 to 8 times the whole measured field.", "The remaining notes are on the crystal's structure and ground state.", "The magnetic order is undecided, since the lowest states are too close to rank with confidence."]}, "run_times": {"this_property": ["r²SCAN single point with electric field gradients (24 atoms, 120 k-points, spin-polarised): 84 s on 16 vCPUs (Intel Xeon)."]}}